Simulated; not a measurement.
{"formula": "V3C2", "space_group": "R-3c", "property": "phonon-limited electrical resistivity", "method": {"name": "Harmonic phonons and their coupling to the electrons by linear response in r²SCAN, without spin–orbit coupling, and then the Boltzmann equation, whose result our own script scales to the converged plasma energy", "program": "dft", "known_error": "In our tests it gave 0.35 to 1.6 times the measured resistivities of 37 compounds, and typically 0.85 times."}, "notes": ["The mesh of phonons stands for a supercell 13 Å wide. The electrons' smearing of 0.4 eV, with which the phonons were calculated, can hide a weak charge-density wave. For the sums over the Fermi surface, the phonons and their coupling were interpolated onto a much denser mesh.", "The resistivity that is given without an axis is the inverse of the conductivity's mean over directions, the mean free path is a mean too, and the plasma energy a root mean square.", "Spin fluctuations are left out, and if they are strong here they would add to the resistivity.", "In our tests on 20 superconductors, λ in r²SCAN was typically 1.5 times the value inferred from experiment."], "caution": "Some of these results are doubtful; see the notes after them.", "structure": {"cell": {"a": 5.06, "c": 13.755}, "sites": [["V", "18e", 0.321, 0, 0.25], ["C", "12c", 0, 0, 0.157]], "relaxed_in": "r²SCAN", "starting_structure": "a calculated one from the Alexandria database"}, "values": {"resistivity_300K_microohm_cm": 54, "resistivity_by_axis_300K_microohm_cm": {"a": 87, "c": 31}, "resistivity_rise_300K_percent_per_K": 0.43, "resistivity_77K_microohm_cm": 4.6, "resistivity_of_8nm_wire_along_best_of_three_axes_300K_microohm_cm": 36, "current_weighted_mean_free_path_300K_nm": 2.2, "drude_lifetime_300K_fs": 6.7, "electronic_thermal_conductivity_by_wiedemann_franz_300K_W_per_m_K": 14, "plasma_energy_eV": 3.7, "plasma_energy_by_axis_eV": {"a": 2.8, "c": 5.0}, "root_mean_square_fermi_speed_1e6_m_per_s": 0.27, "states_of_both_spins_at_fermi_level_per_eV_per_atom": 0.73, "electron_phonon_coupling_lambda": 0.72, "transport_electron_phonon_coupling": 0.74, "phonon_energy_below_which_half_of_the_transport_coupling_lies_meV": 27, "phonon_energy_below_which_half_of_the_resistivity_at_77K_lies_meV": 22}, "ground_state": {"method": "r²SCAN", "program": "dft", "energy_above_hull_meV_per_atom": 53, "magnetic_order": "none"}, "notes_on_the_results": {"notes": ["In μΩ cm, the resistivity is 1207 times the transport coupling, λ_tr, over the square of the plasma energy in eV, times 0.84 for how fully 300 K excites the phonons, and times 0.98 for the rest: the current favours the states that scatter least, and the bands change within kT of the Fermi level. The rise with temperature and the value at 77 K are by Ziman's formula, which at 77 K lay 10 to 80% above the full Boltzmann equation in our tests.", "The mean free path is so short that a real crystal's resistivity would begin to saturate, below the value given. The wire is a square one along c, the best of three directions at right angles, whose walls scatter every electron diffusely. Wires in other directions may differ: in our two tests on cubic metals, they gave up to 7% more in NiAl, and about twice as much in ReO₃.", "The mean free path isn't scaled to the converged plasma energy, and its convergence with the mesh for the Fermi surface wasn't checked. With an eighth of the points on the mesh for the Fermi surface, the resistivity comes out within 1%, and the wire's differs by under 1%. The full mesh's density of states is within 3% of the converged one. The phonons' own mesh wasn't refined. At q = (0, 0, 1.5) and q = (0.5, 0, 0.5) in the reciprocal axes of the cell that is given, where a distortion would double the primitive cell, the phonons are merely interpolated, so an instability there could be missed.", "The remaining notes are on the crystal's structure and ground state.", "Another structure of this formula, one built by analogy with a form of Cr₃C₂, in space group Cmcm, lies 26 meV per atom below the crystal."]}, "run_times": {"this_property": ["r²SCAN single point, 2 runs (10 atoms): 8 s (108 k-points) and 23 s (1,024 k-points) on 4 vCPUs (Intel Xeon).", "r²SCAN relaxation (10 atoms, 432 k-points, 4 steps): 6 s on 16 vCPUs (AMD EPYC).", "r²SCAN DFPT electron–phonon coupling with its ground state, Boltzmann resistivity and Eliashberg equations (10 atoms, 432 k-points, 16-point q-mesh, 8,192-point fine k- and q-mesh): 33 min on 60 vCPUs (Intel Xeon).", "Together these used 33 vCPU-hours."]}}